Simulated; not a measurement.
{"formula": "Sc4CuAgGa2", "space_group": "R-3m", "property": "electric field gradients and quadrupole couplings", "method": {"name": "r²SCAN", "program": "dft", "known_error": "In our tests on 74 crystals, 83 quadrupole couplings of various elements lay typically 10% from the measured ones, and within 25% four times in five, though small ones can be far off."}, "notes": ["The gradients are for atoms at rest. Vzz is the tensor's principal value of largest size. A coupling is the size of eQVzz/h, for the isotope's tabulated quadrupole moment Q (Stone, IAEA, INDC(NDS)-0833, 2021). A site's number counts its element's sites in the structure's order."], "caution": "Some of these results are doubtful; see the notes after them.", "values": {"sites": {"Sc1": {"Vzz_1e21_V_per_m2": -0.15, "asymmetry": 0.0, "isotope": "45Sc", "quadrupole_coupling_size_MHz": 0.781, "highest_NQR_line_MHz": 0.167}, "Sc2": {"Vzz_1e21_V_per_m2": 0.15, "asymmetry": 0.0, "isotope": "45Sc", "quadrupole_coupling_size_MHz": 0.822, "highest_NQR_line_MHz": 0.176}, "Cu": {"Vzz_1e21_V_per_m2": 0.35, "asymmetry": 0.0, "Vzz_axis": "along c (towards a neighbouring Sc)", "isotope": "63Cu", "quadrupole_coupling_size_MHz": 1.86, "highest_NQR_line_MHz": 0.932}, "Ag": {"Vzz_1e21_V_per_m2": -0.59, "asymmetry": 0.0}, "Ga": {"Vzz_1e21_V_per_m2": 0.1, "asymmetry": 0.0, "isotope": "69Ga", "quadrupole_coupling_size_MHz": 0.414, "highest_NQR_line_MHz": 0.207}}}, "structure": {"cell": {"a": 4.726, "c": 23.123}, "sites": [["Sc", "6c", 0, 0, 0.1215], ["Sc", "6c", 0, 0, 0.3718], ["Cu", "3a", 0, 0, 0], ["Ag", "3b", 0, 0, 0.5], ["Ga", "6c", 0, 0, 0.2487]], "relaxed_in": "r²SCAN", "starting_structure": "a calculated one from the Alexandria database"}, "ground_state": {"method": "r²SCAN", "program": "dft", "energy_above_hull_meV_per_atom": 10, "magnetic_order": "none"}, "notes_on_the_results": {"notes": ["By Löwdin's projections, Cu's d orbitals hold 9.70 electrons, and dxy + dx²−y² − (dxz + dyz)/2 − dz² is 0.00, with z along the axis of Vzz. These counts move charge from anions to cations, so they compare only between sites with like neighbours, and to about 0.03 electron. A positive imbalance makes Vzz more positive, but uneven p orbitals, which aren't counted, often outweigh it.", "At Sc1, Sc2, Ag and Ga, a coarser mesh of k-points may change the gradient by up to a quarter, or by 0.04 × 10²¹ V/m² where it is small."]}, "run_times": {"this_property": ["r²SCAN single point with electric field gradients, 2 runs (8 atoms): 11 s (1,372 k-points) and 17 s (2,916 k-points) on 16 vCPUs (AMD EPYC).", "r²SCAN single point (8 atoms, 784 k-points): 28 s on 4 vCPUs (Intel Xeon).", "Together these used 9.3 vCPU-minutes."]}}